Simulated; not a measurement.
{"formula": "NaSbTe2", "space_group": "R-3m", "property": "refractive index and optical absorption", "method": {"name": "r²SCAN+rVV10 by independent particles, moved to HSE06's gap, without excitons, local fields, phonons or spin–orbit coupling", "program": "dft", "known_error": "In our tests on 54 crystals with direct gaps over 1.2 eV, it missed the refractive index measured below the gap by 3% on average, while Abbe numbers were about a quarter too high, and absorption near the edge was often only half the measured."}, "notes": ["If p, d or f levels of Sb and Te form a band edge, spin–orbit coupling mixes them, which can brighten a weak or forbidden transition, though not one that parity forbids.", "The onsets share the error of HSE06's gap. In our tests on 150 semiconductors to which it gave 1 to 4 eV, HSE06 missed the measured gap by 0.3 eV on average, and was up to about 1 eV too narrow in ionic ones.", "Coordinates of k are in the reciprocal axes of the conventional cell.", "The remaining notes are on the crystal's structure and ground state.", "Without spin–orbit coupling, a narrow gap in r²SCAN+rVV10 of a compound of Sb, Te, Hg or Tl can be too wide as well as too narrow.", "With spin–orbit coupling a gap in r²SCAN+rVV10 is usually too narrow, so it needn't be nearer the real one than the gap without."], "caution": "Some of these results are doubtful; see the notes after them.", "structure": {"cell": {"a": 4.373, "c": 22.466}, "sites": [["Na", "3a", 0, 0, 0], ["Sb", "3b", 0, 0, 0.5], ["Te", "6c", 0, 0, 0.2452]], "relaxed_in": "r²SCAN+rVV10", "starting_structure": "a calculated one from the Materials Project"}, "values": {"refractive_index_at_long_wavelengths": 3.91, "electronic_permittivity": 15.3, "refractive_index_at_589_nm": 5.55, "refractive_index_at_589_nm_by_polarisation": {"across c": 6.11, "along c": 4.3}, "birefringence_at_long_wavelengths": 0.549, "birefringence_at_589_nm": 1.818, "abbe_number": null, "onset_of_direct_absorption_at_1_per_μm_eV": 1.52, "onset_above_band_gap_eV": 0.35, "onset_of_direct_absorption_at_10_per_μm_eV": 1.65, "direct_absorption_at_589_nm_per_μm": 31, "efficiency_of_an_ideal_solar_cell_0.5_μm_thick_by_direct_absorption_percent": 23.0}, "ground_state": {"method": "r²SCAN+rVV10", "program": "dft", "energy_above_hull_meV_per_atom": 0, "magnetic_order": "none"}, "notes_on_the_results": {"notes": ["Every transition is moved up by 0.22 eV, which makes the least direct gap 1.46 eV, as in HSE06. The band gap in HSE06 is 1.17 eV, and without phonons nothing is absorbed between the two.", "The transition across r²SCAN+rVV10's least direct gap, at the zone-boundary point k = (0, 0, 1.5), is weak: its Kane energy 2|p|²/m is 0.76 eV, as a mean over polarisations (0.00 across c and 2.3 along c). The first transition at that point whose mean Kane energy is 1 eV or more lies 0.51 eV higher.", "The polarisations' onsets lie close together: their spread, from where one reaches 1 per μm to where all do, is 0.03 eV.", "Up to 8 eV, the mean ε₂, smoothed by 0.1 eV, has peaks of 30 at 2.9 eV and 3.9 at 5.4 eV.", "Light of 589 nm lies above the direct gap, so the index there is the real part of a complex one, which we haven't tested and which can change fast with the wavelength. The mean index doesn't rise from 656 nm to 486, where it is 5.27 and 4.73, so it has no Abbe number.", "Sunlight (AM1.5G) offers 41.4 mA/cm² above the band gap of 1.17 eV, of which a film 500 nm thick on a mirror, with no reflection at its front, absorbs 28.8 by direct transitions. With only the radiative loss of a perfect absorber with that gap, a film's efficiency would be 23.0%.", "Spin–orbit coupling, which is left out, narrows the least direct gap by 0.31 eV, and may move the onsets by as much. A solar cell's efficiency could be far from this one."]}, "run_times": {"this_property": ["HSE06 single point with band energies (4 atoms, 108 k-points, bands at 8 k-points): 14 s on 16 vCPUs (Intel Xeon).", "r²SCAN+rVV10 single point with independent-particle optics (4 atoms, 256 k-points, 51 bands, k·p interpolation between the k-points): 23 s on 4 vCPUs (Intel Xeon).", "r²SCAN+rVV10 single point with independent-particle optics (4 atoms, 256 k-points, 1 k-point for the optics, 8 empty bands): 15 s on 4 vCPUs (Intel Xeon).", "Together these used 6.3 vCPU-minutes."]}}